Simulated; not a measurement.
{"formula": "Ni3Sb2S2", "space_group": "I2_13", "property": "Bader charges", "method": {"name": "r²SCAN, with Bader's analysis of the density", "program": "our DFT code", "known_error": "In our tests on over 100 crystals, our DFT code's and VASP's mean charges of an element differed by 0.01 e in the median, and by about 0.3 e at most, in perchlorates, where our DFT code's match a calculation with all the electrons."}, "notes": ["A Bader charge is not an oxidation state: in a salt it's usually smaller, and in an alloy it also counts how the atoms share the space.", "Our own script averages the atoms' charges, and gives any maximum of the density on a bond between two like atoms of a non-metal or metalloid to those atoms.", "Electrons between the atoms, as in an electride, count as an atom's unless the density has a maximum there.", "The values leave out spin–orbit coupling."], "caution": "The crystal's structure or ground state is in some doubt; see the notes after the results.", "structure": {"cell": {"a": 7.833}, "sites": [["Ni", "12b", 0.2796, 0, 0.25], ["Sb", "8a", 0.0106, 0.0106, 0.0106], ["S", "8a", 0.2751, 0.2751, 0.2751]], "relaxed_in": "r²SCAN", "starting_structure": "a calculated one, made by putting other elements into a structure from the Materials Project or the Crystallography Open Database and relaxing it with the learned potential PET-OMat"}, "values": {"mean_charges_e": {"Ni": 0.17, "Sb": 0.4, "S": -0.65}, "mean_basin_volumes_Å3": {"Ni": 12.0, "Sb": 22.7, "S": 19.5}}, "ground_state": {"method": "r²SCAN", "program": "our DFT code", "energy_above_hull_meV_per_atom": 35, "magnetic_order": "none"}, "notes_on_the_results": {"notes": ["The remaining notes are on the crystal's structure and ground state.", "Another structure of this formula, one built by analogy with a form of Ni₃Bi₂S₂, in space group C2/m, lies 6 meV per atom below the crystal."]}, "run_times": {"this_property": ["Our DFT code, r²SCAN single point with Bader charges (14 atoms, 8×8×8 k-mesh): 86 s on 4 vCPUs (Intel Xeon)."]}}